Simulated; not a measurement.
{"formula": "Ta2NbTe6", "space_group": "C2/m", "property": "orbital make-up of the electronic states", "method": {"name": "r²SCAN+rVV10, with Löwdin's projections of the states", "program": "our DFT code", "known_error": "In our tests on 61 crystals, our DFT code and VASP agreed within 0.05 eV on a centre and 1 point on a share nine times in ten, but another choice of orbitals often changes a share by 10 to 60% of itself, and typically moves a centre by 0.1 eV, or by 0.3 for an early metal's d and 0.7 for a metal's p."}, "notes": ["Our DFT code projects the states on free atoms' orbitals, made orthogonal by Löwdin's method, and our own script averages over energy, so counts and shares are approximate.", "A shell's centre is the mean energy of the middle 80% of its filled states, over all its element's atoms, and its marks are the means around their 10% and 90% points. Its count includes its share of the bonds, so a formally empty shell has one too.", "Energies are from the Fermi level, and states are counted down to −17 eV. A shell may have gaps between its marks, so its centre is a mean and needn't be a level. Weight in a distant band can pull a mark far out, and the centre too.", "Densities of states are of both spins, and are converged to about 5%, except beside narrow peaks and in dips. Those at the Fermi level are averaged over about 0.1 eV, so beside a steep edge they take in its tail.", "The rest of the states lies in shells that aren't named, such as most elements' outer s, or in no orbital, as between the atoms. Most metals' empty p shells aren't projected on, so their neighbours' counts and shares take in part of that weight.", "These states are calculated without spin–orbit coupling, which would split Ta 5d and Te 5p."], "structure": {"cell": {"a": 14.806, "b": 3.68, "c": 9.479, "beta": 111.16}, "sites": [["Ta", "4i", 0.3607, 0, 0.7092], ["Nb", "2a", 0, 0, 0], ["Te", "4i", 0.0059, 0, 0.3066], ["Te", "4i", 0.2953, 0, 0.3802], ["Te", "4i", 0.3515, 0, 0.9849]], "relaxed_in": "r²SCAN+rVV10", "starting_structure": "a calculated one, made by putting other elements into a structure from the Materials Project or the Crystallography Open Database and relaxing it with the learned potential PET-OMat"}, "values": {"filled_shells": {"Ta 5d": {"electrons_per_atom": 4.1, "centre_eV": -2.59, "lower_mark_eV": null, "upper_mark_eV": -0.5}, "Nb 4d": {"electrons_per_atom": 4.4, "centre_eV": -2.27, "lower_mark_eV": -6.6, "upper_mark_eV": -0.4}, "Te 5s": {"electrons_per_atom": 1.8, "centre_eV": -11.43, "lower_mark_eV": -12.4, "upper_mark_eV": -7.4}, "Te 5p": {"electrons_per_atom": 4.2, "centre_eV": -3.11, "lower_mark_eV": -5.2, "upper_mark_eV": -1.1}}, "states_at_the_fermi_level_per_eV_per_atom": 0.36, "mean_states_per_eV_per_atom_in_ranges_from_the_fermi_level": {"−1.5 to 0 eV": 0.58, "−0.3 to 0 eV": 0.39, "0 to 0.3 eV": 0.35, "0 to 1.5 eV": 0.41}, "shares_at_the_fermi_level_percent": {"Te 5p": 36, "Ta 5d": 32, "Nb 4d": 28, "Te 5s": 2, "the rest": 3}, "states_at_the_fermi_level_per_eV_per_atom_of_its_element": {"Ta 5d": 0.51, "Nb 4d": 0.91, "Te 5s": 0.01, "Te 5p": 0.19}}, "ground_state": {"method": "r²SCAN+rVV10", "program": "our DFT code", "energy_above_hull_meV_per_atom": 0, "magnetic_order": "none"}, "notes_on_the_results": {"notes": ["Part of Ta 5d lies far down, among the s bands, which pull its lower mark down to −7.2 eV, so that isn't given as a value.", "Within 1.5 eV of the Fermi level the density of states, per eV and atom and averaged over about 0.1 eV, is highest (0.89) at the lower end of that range. Within 1.5 eV of the Fermi level it is lowest (0.29) at +0.50 eV."]}, "run_times": {"this_property": ["Our DFT code, r²SCAN+rVV10 single point with density of states (9 atoms, 400 k-points, 2,592-point k-mesh for the density of states): 76 s on 16 vCPUs (AMD EPYC)."]}}